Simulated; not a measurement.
{"material": "amorphous SrTiO₃", "defect": "Ta in place of Ti", "method": "These results are calculated by density functional theory, in the hybrid HSE06 unless a key names another functional. The film is modelled by 6 periodic cells, with no surface, which were chosen from 8 for a low energy and a wide gap. First the learned potential PET-MAD-S 1.6 quenched them from the melt at about 60 K/ps, with springs to keep hot anions from pairing. r²SCAN then aged each by keeping whichever of over 100 local disturbances lowered it, and r²SCAN+rVV10 relaxed it to zero stress. Plain r²SCAN then relaxed its atoms once more. Each site is a random Ti atom of a cell. The film only relaxes about the defect, and isn't melted or annealed with it, so an impurity that was there during growth may be bonded otherwise. Our plane-wave PAW DFT code relaxed each charge at fixed volume and spin, first in r²SCAN (500 eV) from distorted starts and from the neighbouring charges' structures, and then in HSE06 (450 eV) from the best of those, at Γ. Spin–orbit coupling and zero-point motion are left out. Charged cells have Kumagai and Oba's correction, and vertical levels that of Gake et al., both in our own code, with the film's dielectric constants from perturbation theory in r²SCAN, at Γ in one to three of its cells.", "known_error": "In our tests, mostly on vacancies, H and main-group guests in oxides and nitrides, a site's thermodynamic level in HSE06 moved by 0.05 eV in VASP at the same structures (root mean square), by 0.2 in a cell four times as large, and by 0.2 with 60% more starts, which moved a mean of six sites by 0.1. Most hardly moved, and a few by 1 eV or more. Those starts moved HSE06's vertical levels by 0.4 eV, and formation energies in both HSE06 and r²SCAN by 0.2, apart from two sites in Si₃N₄. Where we compared them, HSE06's gaps of such cells lay from about 1.5 eV under measured ones (SiO₂ and AlN) to about 1 over (Nb₂O₅), so whether a level near an edge is in a real film's gap isn't settled.", "check_against_measurements": "In HSE06, eleven vertical levels in amorphous oxides were 0.9 eV from measured absorption, photoemission and detrapping energies (root mean square), which misses our bar of 0.6, though an absorption also has the attraction that these leave out. The error in a change was 1.2 eV, against 2.1 for predicting none. HSE06's thermodynamic levels in two silicate glasses failed against redox potentials in melts: under 80% of pairs were in order, and changes were worse than predicting none. A melt compensates each charge and these cells don't, and the errors follow the defect's charge, by about 1 eV for each unit.", "definitions": "A level is the Fermi level at which two relaxed charges are equal in energy, whatever barrier lies between them. A vertical level keeps the atoms of its first charge, and has no attraction between electron and hole. Each method's edges are its own highest filled and lowest empty levels of the same cell with nothing added. They can be tail states, and they and the film's own traps can lie on the miscoordinated atoms that a fast quench leaves. U is the level at which a charge gains an electron less that at which it loses one. It is given only at sites where every carrier is on or beside the defect, and the spin on the Ta changes in both steps with no bond between anions made or broken, so its mean needn't be the difference of the mean levels. A carrier counts as spread if under about half of it lies in a sphere of 15 atoms' volume. So small a cell can't hold a shallow, hydrogen-like state. A state with no unpaired electron is spin-restricted. Each method has its own state of each charge, which is the lowest that it found, except that one with a spread carrier has to be 0.7 eV lower to count, and one with a carrier trapped elsewhere 0.5 eV. Charges that weren't tried can be lower, as the film itself can trap further carriers. A bond is any contact within 0.45 Å of the covalent radii's sum that no third atom bridges at over 80°. Formation energies have the Fermi level at the method's own valence edge, and exchange atoms with bcc Ta and ω-Ti. They leave out what the glass itself gained, where undoing the defect shows a gain. If the Ta held all the change, its formal valence would be the charge plus 4. An atom's spin or share is that in its Voronoi cell.", "charges_tried": ["+1", "0", "−1"], "site": "5 of 6", "place_angstrom": [2.12, 8.31, 0.69], "bonds_of_the_Ti_that_was_there_in_r2scan": "O at 1.78, O at 1.87, O at 1.87, O at 2.06, O at 2.09, O at 2.54 Å", "the_host_cells_atoms_by_number_of_bonds_in_r2scan": {"O": {"3": 14, "4": 40, "5": 9}, "Sr": {"4": 1, "6": 6, "7": 7, "8": 6, "9": 1}, "Ti": {"4": 6, "5": 13, "6": 2}}, "structure_before_relaxing_made_from_the_r2scan_host": {"lattice_angstrom": [[11.443, -0.013, 0.258], [-0.013, 11.755, 0.072], [0.257, 0.072, 11.609]], "positions_angstrom": {"O1": [4.34, 10.7, 6.06], "O2": [10.45, 4.38, 7.24], "O3": [7.35, 6.31, 5.52], "O4": [7.65, 3.07, 11.07], "O5": [8.43, 11.63, 3.08], "O6": [7.94, 4.73, 8.48], "O7": [0.7, 8.06, 2.17], "O8": [5.87, 0.9, 9.44], "O9": [1.6, 5.86, 6.23], "O10": [5.64, 9.7, 1.68], "O11": [1.73, 10.76, 7.33], "O12": [8.86, 8.79, 3.14], "O13": [4.1, 3.38, 1.82], "O14": [6.1, 6.74, 1.42], "O15": [4.25, 10.27, 8.9], "O16": [2.01, 8.02, 4.52], "O17": [1.62, 9.99, 0.01], "O18": [11.07, 3.3, 2.22], "O19": [4.12, 8.38, 11.64], "O20": [3.61, 1.68, 7.8], "O21": [8.29, 1.1, 8.62], "O22": [6.29, 0.63, 0.4], "O23": [1.92, 2.21, 3.44], "O24": [10.92, 5.05, 10.88], "O25": [8.32, 4.06, 1.99], "O26": [9.1, 7.48, 9.55], "O27": [6.93, 8.7, 7.88], "O28": [6.78, 1.25, 5.83], "O29": [1.42, 7.29, 11.26], "O30": [10.83, 2.08, 9.35], "O31": [1.5, 4.2, 8.92], "O32": [3.28, 1.31, 10.6], "O33": [2.77, 9.96, 2.52], "O34": [6.41, 3.87, 4.33], "O35": [11.38, 11.18, 10.35], "O36": [10.83, 11.77, 7.63], "O37": [3.12, 6.99, 1.96], "O38": [9.72, 2.62, 4.62], "O39": [10.05, 9.52, 0.48], "O40": [3.29, 8.16, 7.22], "O41": [9.75, 6.94, 1.4], "O42": [9.05, 0.6, 10.99], "O43": [6.82, 9.38, 10.59], "O44": [9.16, 10.25, 9.05], "O45": [3.76, 3.14, 5.32], "O46": [4.75, 3.79, 9.49], "O47": [4.45, 5.95, 5.08], "O48": [1.23, 6.91, 8.7], "O49": [-0.01, 8.61, 6.85], "O50": [5.95, 3.65, 6.85], "O51": [1.03, 10.86, 4.77], "O52": [1.07, 2.55, 6.78], "O53": [9.89, 10.51, 5.44], "O54": [0.07, 0.87, 0.72], "O55": [2.14, 4.75, 11.5], "O56": [11.34, 10.33, 2.57], "O57": [6.95, 10.01, 5.02], "O58": [4.85, 1.55, 3.76], "O59": [4.7, 8.03, 3.62], "O60": [6.16, 5.99, 10.2], "O61": [2.41, 4.99, 3.53], "O62": [5.42, 6.05, 7.55], "O63": [10.15, 5.37, 3.9], "Sr64": [5.04, 10.84, 3.7], "Sr65": [5.62, 8.16, 5.9], "Sr66": [10.92, 0.76, 3.5], "Sr67": [7.92, 6.43, 3.09], "Sr68": [4.25, 5.22, 0.27], "Sr69": [1.53, 0.77, 8.87], "Sr70": [3.31, 4.34, 7.3], "Sr71": [9.17, 6.46, 7.28], "Sr72": [0.46, 4.13, 4.95], "Sr73": [6.42, 2.5, 1.97], "Sr74": [8.48, 2.77, 6.85], "Sr75": [2.6, 0.95, 5.59], "Sr76": [4.97, 7.93, 9.34], "Sr77": [6.53, 11.28, 7.51], "Sr78": [7.78, 10.48, 0.9], "Sr79": [8.44, 5.74, 11.17], "Sr80": [11.22, 8.72, 9.87], "Sr81": [4.69, 10.92, 11.26], "Sr82": [1.95, 2.4, 0.84], "Sr83": [0.48, 5.67, 1.74], "Sr84": [10.16, 2.73, 11.69], "Ti85": [7.4, 1.41, 10.54], "Ti86": [1.54, 7.42, 6.98], "Ti87": [4.41, 1.97, 9.35], "Ti88": [3.33, 3.31, 3.5], "Ti89": [9.64, 3.79, 3.23], "Ti90": [9.81, 0.26, 9.21], "Ti91": [7.98, 8.91, 9.33], "Ti92": [11.54, 3.4, 8.27], "Ti93": [1.34, 9.54, 3.39], "Ti94": [11.37, 10.42, 6.56], "Ti95": [3.36, 10.01, 7.39], "Ti96": [6.2, 4.89, 8.77], "Ti97": [5.63, 2.43, 5.22], "Ti98": [8.51, 10.29, 4.24], "Ti99": [4.94, 8.05, 1.75], "Ti100": [3.2, 6.8, 3.87], "Ti101": [0.03, 10.91, 0.3], "Ti102": [1.11, 5.52, 10.19], "Ti103": [10.31, 8.51, 1.99], "Ti104": [5.98, 5.17, 5.72], "Ta105": [2.12, 8.31, 0.69]}}, "gap_in_hse06_ev": 4.97, "gap_in_r2scan_ev": 3.64, "levels": [{"charges": "+1/0", "above_valence_edge_in_hse06_ev": 4.24, "below_conduction_edge_in_hse06_ev": 0.73, "above_valence_edge_in_r2scan_ev": 3.46}, {"charges": "0/−1", "above_valence_edge_in_hse06_ev": 4.15, "below_conduction_edge_in_hse06_ev": 0.82, "above_valence_edge_in_r2scan_ev": 3.41}, {"charges": "+1/−1", "above_valence_edge_in_hse06_ev": 4.19, "below_conduction_edge_in_hse06_ev": 0.77, "above_valence_edge_in_r2scan_ev": 3.44}], "vertical_levels": [{"from_charge": "−1", "to_charge": "0", "above_valence_edge_in_hse06_ev": 3.07, "below_conduction_edge_in_hse06_ev": 1.89}], "u_by_charge_in_hse06_ev": {"0": -0.09}, "states_in_hse06": [{"charge": "+1", "unpaired_electrons": 0, "lowest_of_the_charges_tried_at_fermi_levels": "below 4.19 eV", "formation_energy_in_r2scan_ev": -1.68, "correction_included_in_hse06_ev": 0.18, "bonds_of_the_added_Ta": "O at 1.86, O at 1.91, O at 1.92, O at 2.07, O at 2.09, O at 2.13 Å", "unpaired_electrons_tried_in_either_method": [0], "starts": {"HSE06": 1, "r²SCAN": 9}, "largest_force_ev_per_angstrom": 0.026, "relaxed_positions_of_atoms_that_moved_over_0.15_angstrom": {"O5": [8.28, 11.45, 3.16], "O10": [5.66, 9.77, 1.82], "O11": [1.82, 10.84, 7.23], "O12": [8.96, 8.65, 3.28], "O28": [6.66, 1.23, 5.7], "O33": [2.67, 9.71, 2.35], "O53": [10.08, 10.59, 5.38], "O57": [7.18, 9.94, 5.24], "O58": [4.86, 1.71, 3.65], "Sr64": [5.62, 11.17, 3.85], "Sr73": [6.36, 2.63, 1.84], "Ti98": [8.65, 10.18, 4.32]}}, {"charge": "0", "unpaired_electrons": 1, "carriers": "on or beside the defect", "formation_energy_in_r2scan_ev": 1.78, "bonds_of_the_added_Ta": "O at 1.87, O at 1.94, O at 1.96, O at 2.10, O at 2.11, O at 2.14 Å", "atoms_with_most_spin": [{"atom": "Ti101", "spin": 0.48, "from_the_added_atom_angstrom": 3.1, "bonds": "O at 1.81, O at 1.91, O at 1.94, O at 2.00, O at 2.19 Å"}, {"atom": "Ta105", "spin": 0.2}], "unpaired_electrons_tried_in_either_method": [1], "starts": {"HSE06": 1, "r²SCAN": 10}, "largest_force_ev_per_angstrom": 0.042, "relaxed_positions_of_atoms_that_moved_over_0.15_angstrom": {"O1": [4.5, 10.7, 6.04], "O5": [8.3, 11.45, 3.18], "O7": [0.6, 7.95, 2.24], "O10": [5.59, 9.83, 1.81], "O11": [1.84, 10.82, 7.24], "O12": [8.84, 8.62, 3.16], "O14": [6.03, 6.85, 1.53], "O17": [1.73, 10.06, -0.3], "O27": [6.8, 8.72, 7.97], "O30": [11.0, 1.95, 9.38], "O33": [2.5, 9.78, 2.31], "O35": [11.28, 11.06, 10.33], "O44": [9.01, 10.29, 9.0], "O53": [10.07, 10.37, 5.41], "O54": [0.18, 0.73, 0.75], "O56": [11.19, 10.22, 2.67], "O57": [7.2, 9.91, 5.21], "O58": [4.91, 1.71, 3.63], "Sr64": [5.65, 11.18, 3.86], "Sr68": [4.19, 5.38, 0.34], "Sr69": [1.66, 0.51, 9.08], "Sr73": [6.35, 2.63, 1.79], "Sr77": [6.69, 11.29, 7.5], "Ti93": [1.2, 9.49, 3.43], "Ti98": [8.67, 10.12, 4.27], "Ti99": [4.9, 8.18, 1.84], "Ta105": [2.01, 8.45, 0.76]}}, {"charge": "−1", "unpaired_electrons": 0, "carriers": "on or beside the defect", "lowest_of_the_charges_tried_at_fermi_levels": "above 4.19 eV", "formation_energy_in_r2scan_ev": 5.19, "correction_included_in_hse06_ev": 0.0, "bonds_of_the_added_Ta": "O at 1.90, O at 1.99, O at 2.05, O at 2.05, O at 2.12, O at 2.17 Å", "other_minima": [{"uncorrected_energy_over_this_in_hse06_ev": -0.24, "unpaired_electrons": 2, "carriers": "some trapped elsewhere in the film"}], "unpaired_electrons_tried_in_either_method": [0, 2], "starts": {"HSE06": 2, "r²SCAN": 15}, "largest_force_ev_per_angstrom": 0.037, "relaxed_positions_of_atoms_that_moved_over_0.15_angstrom": {"O1": [4.68, 10.7, 6.16], "O2": [10.48, 4.24, 7.38], "O4": [7.87, 3.06, 10.97], "O5": [8.5, 11.43, 3.36], "O7": [0.47, 7.9, 2.38], "O8": [6.02, 0.92, 9.35], "O10": [5.55, 9.95, 1.94], "O11": [1.86, 10.83, 7.18], "O12": [8.7, 8.66, 2.93], "O13": [4.04, 3.61, 1.88], "O14": [5.87, 6.96, 1.7], "O15": [4.05, 10.36, 9.02], "O16": [1.84, 8.12, 4.72], "O17": [1.67, 10.06, -0.34], "O18": [10.97, 3.19, 2.16], "O19": [4.05, 8.58, 11.85], "O21": [8.5, 1.21, 8.6], "O22": [6.43, 0.7, 0.33], "O27": [6.69, 8.74, 8.11], "O29": [1.39, 7.19, 11.41], "O30": [11.14, 1.78, 9.28], "O32": [3.55, 1.32, 10.72], "O33": [2.22, 9.83, 2.41], "O34": [6.44, 4.03, 4.27], "O35": [11.27, 10.93, 10.19], "O36": [10.63, 11.45, 7.39], "O37": [2.99, 7.15, 2.14], "O39": [9.85, 9.48, 0.37], "O40": [3.42, 8.26, 7.23], "O41": [9.69, 6.8, 1.24], "O43": [6.81, 9.32, 10.81], "O44": [8.84, 10.33, 8.99], "O48": [1.62, 6.83, 8.87], "O49": [0.23, 8.54, 7.22], "O51": [1.01, 11.02, 4.72], "O52": [1.17, 2.63, 6.59], "O53": [10.49, 9.49, 5.23], "O54": [0.24, 0.68, 0.66], "O56": [10.96, 10.26, 2.7], "O57": [7.53, 9.78, 5.32], "O58": [5.13, 1.61, 3.6], "O59": [4.47, 8.26, 3.84], "O61": [2.29, 5.11, 3.62], "Sr64": [5.94, 11.17, 4.04], "Sr66": [11.01, 0.84, 3.38], "Sr68": [4.13, 5.56, 0.5], "Sr69": [1.84, 0.27, 9.29], "Sr72": [0.36, 4.26, 5.0], "Sr73": [6.3, 2.67, 1.72], "Sr76": [4.78, 7.99, 9.49], "Sr77": [6.89, 11.29, 7.51], "Sr79": [8.54, 5.61, 11.05], "Sr80": [11.22, 8.46, 9.96], "Sr81": [4.83, 10.96, 11.36], "Sr84": [10.37, 2.58, 11.57], "Ti85": [7.57, 1.41, 10.45], "Ti86": [1.72, 7.4, 7.13], "Ti88": [3.25, 3.54, 3.52], "Ti90": [9.92, 0.11, 9.18], "Ti91": [7.86, 8.88, 9.45], "Ti92": [11.68, 3.19, 8.23], "Ti93": [0.89, 9.52, 3.55], "Ti94": [11.58, 10.25, 6.58], "Ti95": [3.51, 10.1, 7.37], "Ti97": [5.72, 2.51, 5.06], "Ti98": [8.93, 9.94, 4.23], "Ti99": [4.78, 8.32, 1.98], "Ti100": [3.09, 6.99, 4.03], "Ti101": [-0.03, 10.65, 0.27], "Ti102": [1.22, 5.41, 10.21], "Ti103": [10.24, 8.39, 1.8], "Ta105": [1.84, 8.51, 0.89]}}]}